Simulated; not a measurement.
{"formula": "As2SeS2", "space_group": "P2_1/c", "property": "Seebeck coefficient against doping and temperature", "of": {"carriers": "holes"}, "method": {"name": "Boltzmann equation at a constant relaxation time, on r²SCAN's bands with spin–orbit coupling and without rVV10", "program": "The DFT code and BoltzTraP2 26.3.1", "known_error": "In our only tests with gaps over 1 eV in r²SCAN, on three oxides and TiCoSb, whose gaps reach 2.2 eV, it fell short of all 14 measured coefficients, typically by a third. Our checks add no k-points between the lines that a note describes, so a value can occasionally be off by several times what they show, above all where many bands cross near an edge, as in a supercell."}, "notes": ["Each mass is that of one parabolic band with as many holes and the same conductivity or Seebeck coefficient.", "The values without an axis are for grains of all orientations side by side. In so low a symmetry the axes are the conductivity's principal ones, which are found anew at each doping and temperature.", "While one sign of carrier conducts, the coefficient depends on how the relaxation time changes with energy, and not on its length. The second set of values has scattering in proportion to the density of states, which in doped crystals missed measurements by more, nearly always falling short, and sometimes had the wrong sign.", "The highest power factor is sought among the dopings of 10¹⁷ to 10²¹ per cm³ that give the coefficient the carriers' own sign, and leave the Fermi level within 0.5 eV of the gap.", "Doping only moves the Fermi level in the static crystal's bands, which is crude at 10²¹ per cm³. Phonon drag and polarons are left out, and whether the crystal can be so doped or so heated isn't calculated.", "The remaining notes are on the crystal's structure and ground state.", "The gap in r²SCAN+rVV10 is typically 20 to 30% too narrow, by our tests."], "caution": "Some of these results are doubtful; see the notes after them.", "structure": {"cell": {"a": 4.483, "b": 9.459, "c": 11.922, "beta": 107.48}, "sites": [["As", "4e", 0.053, 0.1288, 0.2786], ["As", "4e", 0.288, 0.673, 0.9832], ["Se", "4e", 0.1803, 0.0825, 0.6633], ["S", "4e", 0.0603, 0.7044, 0.5987], ["S", "4e", 0.3688, 0.6313, 0.3831]], "relaxed_in": "r²SCAN+rVV10", "starting_structure": "a calculated one from the Materials Project"}, "values": {"net_doping_per_cm3": [1e+18, 1e+19, 1e+20, 1e+21], "seebeck_coefficient_microvolt_per_K": {"300 K": [543, 349, 179, 55], "600 K": [662, 464, 272, 111], "900 K": [712, 526, 330, 151]}, "seebeck_coefficient_with_scattering_by_density_of_states_microvolt_per_K": {"300 K": [436, 242, 86, 5], "600 K": [561, 364, 177, 38], "900 K": [589, 435, 242, 77]}, "seebeck_coefficient_by_axis_microvolt_per_K": {"best conducting": {"300 K": [530, 336, 170, 53], "600 K": [654, 457, 266, 107], "900 K": [713, 522, 327, 150]}, "second": {"300 K": [548, 354, 187, 73], "600 K": [676, 479, 287, 122], "900 K": [726, 534, 338, 152]}, "third": {"300 K": [571, 375, 191, 35], "600 K": [660, 462, 267, 102], "900 K": [691, 522, 326, 153]}}, "conductivity_over_relaxation_time_1e18_per_ohm_m_s": {"300 K": [0.034, 0.33, 3.1, 20], "600 K": [0.024, 0.24, 2.3, 17], "900 K": [0.018, 0.18, 1.7, 14]}, "conductivity_over_relaxation_time_by_axis_1e18_per_ohm_m_s": {"best conducting": {"300 K": [0.055, 0.54, 4.8, 29], "600 K": [0.036, 0.36, 3.4, 24], "900 K": [0.026, 0.26, 2.5, 20]}, "second": {"300 K": [0.025, 0.25, 2.4, 18], "600 K": [0.02, 0.2, 1.9, 16], "900 K": [0.016, 0.16, 1.5, 13]}, "third": {"300 K": [0.02, 0.21, 2.1, 12], "600 K": [0.016, 0.16, 1.6, 10], "900 K": [0.012, 0.12, 1.1, 8.9]}}, "undoped_seebeck_coefficient_microvolt_per_K": {"600 K": -319, "900 K": -285}, "undoped_seebeck_coefficient_with_scattering_by_density_of_states_microvolt_per_K": {"600 K": -834, "900 K": -627}, "undoped_seebeck_coefficient_by_axis_microvolt_per_K": {"best conducting": {"600 K": -700, "900 K": -518}, "second": {"600 K": null, "900 K": -47}, "third": {"600 K": 67, "900 K": 23}}, "undoped_conductivity_over_relaxation_time_1e18_per_ohm_m_s": {"600 K": 2.8e-05, "900 K": 0.0032}, "undoped_conductivity_over_relaxation_time_by_axis_1e18_per_ohm_m_s": {"best conducting": {"600 K": 4.4e-05, "900 K": 0.005}, "second": {"600 K": 2.4e-05, "900 K": 0.0026}, "third": {"600 K": 1.7e-05, "900 K": 0.0018}}, "undoped_carriers_of_each_sign_per_cm3": {"600 K": 410000000000000.0, "900 K": 5.4e+16}, "fermi_level_below_the_valence_band_top_eV": {"300 K": [-0.09, -0.03, 0.05, 0.17], "600 K": [-0.26, -0.14, -0.01, 0.15], "900 K": [-0.46, -0.28, -0.1, 0.11]}, "conductivity_mass_in_electron_masses": {"300 K": [0.84, 0.85, 0.92, 1.4], "600 K": [1.2, 1.2, 1.2, 1.7], "900 K": [1.6, 1.6, 1.6, 2.0]}, "seebeck_mass_in_electron_masses": {"300 K": [1.5, 1.5, 1.7, 1.9], "600 K": [1.8, 1.8, 1.9, 2.0], "900 K": [2.0, 2.0, 2.0, 2.1]}, "highest_power_factor_over_relaxation_time_1e10_W_per_m_K2_s": {"300 K": 11, "600 K": 23, "900 K": 33}, "doping_at_that_power_factor_per_cm3": {"300 K": 2e+20, "600 K": 4e+20, "900 K": 7e+20}, "seebeck_coefficient_at_that_power_factor_microvolt_per_K": {"300 K": 134, "600 K": 161, "900 K": 173}, "gap_of_these_bands_eV": 1.26}, "ground_state": {"method": "r²SCAN+rVV10", "program": "dft", "energy_above_hull_meV_per_atom": 20, "magnetic_order": "none"}, "notes_on_the_results": {"notes": ["The undoped crystal's own electrons and holes change the coefficient by 10 μV/K or more up to 10¹⁸ per cm³ at 900 K, and the second set's often at heavier doping and lower temperature too. Those values hang on the gap, and on giving electrons and holes the same relaxation time. r²SCAN usually makes a gap too narrow. HSE06 gives these bands a gap of 1.80 eV.", "The bands have a gap of 1.26 eV, against a gap of 1.26 eV without spin–orbit coupling.", "Within 0.3 eV of their top, the valence bands have maxima at the zone-boundary point k = (0.5, 0, 0) (one valley), at a point near k = (0.2, 0, −0.48) (2 valleys, 0.04 eV lower), at a point near k = (0.37, 0, 0.16) (2 valleys, 0.21 eV lower), at the zone-boundary point k = (0.5, 0, 0) (one valley, 0.28 eV lower) and further off at other points. Here k is in the reciprocal axes of the conventional cell. Valleys with a barrier of under 15 meV between them count as one. Where two bands cross, the interpolation can make the crossing look like a valley.", "The sums count the calculated bands' states within 1.2 eV of the band edges, with BoltzTraP2's limit on the Fermi function's argument (fd._FD_XMAX) set to 60. For the second set, our script finds the mean squared velocity at each energy in bins of 0.005 meV, on up to eight randomly shifted k-meshes.", "BoltzTraP2 interpolated the bands from 1,388 k-points that symmetry leaves distinct, and misses further points near the edges by about 1 meV. The crystal's lattice planes lie up to 11.4 Å apart, so each k-point near a band edge was put on a line of 16 across the zone, at right angles to those planes. As a check, the sums were repeated with lines of half as many, and with a Fourier series that is smoother from one line to the next, each time with other random shifts. That changes the given tables of Seebeck coefficients and conductivities by 3% or less, with a coefficient's size taken as at least 86 μV/K and at most 500. Any that it changes by over 5%, or doesn't give, is null, as is an axis's coefficient wherever its conductivity is. So is any mass or power factor that rests on one, or itself changes by over 10%, or whose best doping isn't settled.", "The undoped values hang on the gap, and the coefficient above all on the assumption that electrons and holes have the same relaxation time. At 600 and 900 K they hold only for a perfect crystal, since a real one's defects can outnumber so few carriers. At 300 K so few carriers cross the gap that they aren't given.", "The remaining notes are on the crystal's structure and ground state.", "The crystal's relaxation moved far from the starting structure.", "The crystal lies 20 meV per atom above another structure of this formula, one from our own calculations in space group P2_1/c too but with its atoms arranged differently."]}, "run_times": {"this_property": ["r²SCAN single point (20 atoms, 20 k-points): 13 s on 4 vCPUs (AMD EPYC).", "r²SCAN single point (20 atoms, 84 k-points): 14 s on 16 vCPUs (AMD EPYC).", "r²SCAN single point with band energies, 2 runs (20 atoms, 20 k-points): 9 s (bands at 19 k-points) and 15 s (bands at 63 k-points) on 16 vCPUs (AMD EPYC).", "r²SCAN+SOC single point with band energies, 3 runs (20 atoms, 20 k-points): from 58 s (bands at 30 k-points) to 2.5 min (bands at 115 k-points) on 16 vCPUs (Intel Xeon), summing to 5.7 min.", "r²SCAN+SOC single point with band energies, 7 runs (20 atoms, 20 k-points): from 3.0 min to 5.3 min (both of those: bands at 162 k-points) on 16 vCPUs (Intel Xeon), summing to 31 min.", "BoltzTraP2, band interpolation and Boltzmann transport, 3 runs (20 atoms, 17 bands): from 19 s (700 irreducible k-points) to 25 s (1,388 irreducible k-points) on 4 vCPUs, summing to 66 s.", "BoltzTraP2, band interpolation and search for valleys (20 atoms, 17 bands, 261 irreducible k-points): 3 s on 4 vCPUs (AMD EPYC).", "Together these used 10 vCPU-hours."]}}